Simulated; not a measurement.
{"formula": "Ag5SiO4", "space_group": "Pnnm", "property": "relaxed structure and formation energy", "method": {"name": "r²SCAN", "program": "dft", "known_error": "On oxides and halides in our tests, it missed measured formation enthalpies by 0.07 eV per atom and volumes by 1% on average. Its competing phases and elements may have used one too. Put on one zero, their energies agreed within 0.13 meV per atom in nine of ten, but about one magnetic run in fifty ended in another state."}, "notes": ["A learned potential took the relaxation's first steps, and DFT finished it. No distortion of lower symmetry was looked for, except any that an order of spins or orbitals brings, so the crystal may be unstable against one.", "The hull is built from a list of measured and predicted phases of these elements, in the same method. Most of those were relaxed by a learned potential and then loosely by DFT, which in a few left the potential's cell as it was.", "In our tests the cohesive energies of 22 transition metals missed by 0.4 eV per atom on average, and a compound carries its elements' errors in proportion.", "A label such as Ag1 counts that element's sites, in the structure's order.", "The formation energy is relative to fcc Ag, diamond Si and O₂ molecules.", "Our list of phases has no other structure of this formula, so none was compared.", "r²SCAN puts Cu's and Ag's filled d levels too high, so such a compound's gap is typically 0.8 to 1.5 eV too narrow, and can close."], "values": {"formation_energy_eV_per_atom": -0.997, "energy_above_hull_meV_per_atom": 8, "cohesive_energy_eV_per_atom": 4.04, "band_gap_eV": 0.84, "gap_is_direct": false, "least_direct_gap_eV": 0.97, "density_g_per_cm3": 7.4, "volume_Å3_per_atom": 14.17, "magnetic_order": "none", "dimensions_of_bonding": 3, "is_polar": false, "nearest_neighbours_Å": {"Si–O": 1.64, "Ag–O": 2.3}, "neighbours": {"Ag1": "2 O at 2.32 Å (101° apart) and 6 Ag (4 at 2.83 and 2 at 3.07 Å)", "Ag2": "3 O (1 at 2.33, 1 at 2.43 and 1 at 2.46 Å) and 6 Ag at 2.70 to 3.03 Å", "Ag3": "5 O (3 at 2.30 to 2.34 and 2 at 2.84 to 3.12 Å) and 5 Ag at 2.92 to 3.12 Å", "Si": "4 O (2 at 1.64 and 2 at 1.65 Å) [SiO₄ tetrahedron]", "O1 and O2": "1 Si at 1.65 Å and 4 Ag at 2.30 to 2.46 Å", "O3": "1 Si at 1.64 Å and 4 Ag (1 at 2.32, 2 at 2.33 and 1 at 2.84 Å)"}, "shortest_distances_of_other_pairs_Å": {"Ag–Si": 3.15}, "lowest_mixture_of_other_formulas": [{"formula": "Ag4SiO4", "space_group": "P4_2/n", "share_of_atoms": 0.45, "formation_energy_eV_per_atom": -1.114, "structure_is_from": "the Materials Project"}, {"formula": "Ag3O", "space_group": "P-31m", "share_of_atoms": 0.4, "formation_energy_eV_per_atom": -0.128, "structure_is_from": "the Materials Project"}, {"formula": "SiO2", "space_group": "P3_221", "share_of_atoms": 0.15, "formation_energy_eV_per_atom": -3.021, "structure_is_from": "the Materials Project"}], "energy_above_that_mixture_meV_per_atom": 8}, "structure": {"cell": {"a": 8.962, "b": 10.036, "c": 6.3}, "sites": [["Ag", "4g", 0.2068, 0.09, 0], ["Ag", "8h", 0.0658, 0.879, 0.2207], ["Ag", "8h", 0.1085, 0.3788, 0.264], ["Si", "4g", 0.2383, 0.6193, 0], ["O", "4g", 0.2638, 0.4562, 0], ["O", "4g", 0.3995, 0.6983, 0], ["O", "8h", 0.1465, 0.6581, 0.2168]], "relaxed_in": "r²SCAN", "before_relaxation": {"source": "a calculated one from the Materials Project", "space_group": "Pnnm", "cell": {"a": 9.231, "b": 10.047, "c": 6.396}, "sites": [["Ag", "4g", 0.2018, 0.0961, 0], ["Ag", "8h", 0.0664, 0.8772, 0.2212], ["Ag", "8h", 0.1078, 0.3767, 0.2551], ["Si", "4g", 0.2391, 0.6166, 0], ["O", "4g", 0.2714, 0.4526, 0], ["O", "4g", 0.3937, 0.7019, 0], ["O", "8h", 0.1466, 0.6512, 0.2168]]}}, "notes_on_the_results": {"notes": ["Through its 2 O, Ag1 shares corners with 8 Ag (Ag–O–Ag 72 to 117°) and 2 Si. Through its 3 O, Ag2 shares edges with 3 Ag, and corners with 4 Ag (Ag–O–Ag 117 to 154°) and 3 Si. Through its 5 O, Ag3 shares edges with 3 Ag and 2 Si, and corners with 12 Ag (Ag–O–Ag 72 to 154°) and 1 Si. Through its 4 O, Si shares edges with 4 Ag, and corners with 10 Ag.", "The relaxed crystal is itself among the listed phases, one from the Materials Project, and the Materials Project or the COD lists a sample in its space group.", "No moments survive from a start with parallel spins.", "The band gap is indirect, from Γ to the zone-boundary point k = (0.5, 0.5, 0). The least direct gap lies at the zone-boundary point k = (0.5, 0.5, 0). Here k is in the reciprocal axes of the conventional cell."]}, "run_times": {"relaxation_and_ground_state": ["The learned potential PET-MAD, first guess at the structure, which DFT may not use (40 atoms): 21 s on 4 vCPUs (Intel Xeon).", "r²SCAN single point, 3 runs (40 atoms): from 21 s (24 k-points, spin-polarised) to 31 s (96 k-points) on 16 vCPUs (AMD EPYC), summing to 73 s.", "r²SCAN relaxation (40 atoms, 54 k-points, 6 steps): 39 s on 16 vCPUs (AMD EPYC).", "r²SCAN single point with band energies, 2 runs (40 atoms, 54 k-points): 22 s (bands at 18 k-points) and 38 s (bands at 49 k-points) on 16 vCPUs (AMD EPYC).", "Together these used 47 vCPU-minutes."]}}